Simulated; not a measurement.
{"formula": "Ba12MgZn5", "space_group": "Immm", "property": "orbital make-up of the electronic states", "method": {"name": "r²SCAN, with Löwdin's projections of the states", "program": "our DFT code", "known_error": "In our tests on 61 crystals, our DFT code and VASP agreed within 0.05 eV on a centre and 1 point on a share nine times in ten, but another choice of orbitals often changes a share by 10 to 60% of itself, and typically moves a centre by 0.1 eV, or by 0.3 for an early metal's d and 0.7 for a metal's p."}, "notes": ["Our DFT code projects the states on free atoms' orbitals, made orthogonal by Löwdin's method, and our own script averages over energy, so counts and shares are approximate.", "A shell's centre is the mean energy of the middle 80% of its filled states, over all its element's atoms, and its marks are the means around their 10% and 90% points. Its count includes its share of the bonds, so a formally empty shell has one too.", "In our tests against measurement (in arXiv:1505.05245 and arXiv:2007.11150), r²SCAN put the d states of Zn and Cd 1.6 to 3.2 eV too high.", "Energies are from the Fermi level, and states are counted down to −17 eV. A shell may have gaps between its marks, so its centre is a mean and needn't be a level. Weight in a distant band can pull a mark far out, and the centre too.", "Densities of states are of both spins, and are converged to about 5%, except beside narrow peaks and in dips. Those at the Fermi level are averaged over about 0.1 eV, so beside a steep edge they take in its tail.", "The rest of the states lies in shells that aren't named, such as most elements' outer s, or in no orbital, as between the atoms. Most metals' empty p shells aren't projected on, so their neighbours' counts and shares take in part of that weight.", "The empty d shell of Ba is projected on for the shares, and not for the counts.", "The d shell of Ba is wide enough to take in part of the neighbours' states, so its weight at the Fermi level can be too high.", "These states are calculated without spin–orbit coupling, which would split Ba 5p.", "The remaining notes are on the crystal's structure and ground state.", "r²SCAN can give a metal moments that are too large, or that the real one lacks, and can choose the wrong order."], "values": {"filled_shells": {"Ba 5p": {"electrons_per_atom": 6.0, "centre_eV": -14.52, "lower_mark_eV": -14.8, "upper_mark_eV": -14.3}, "Zn 3d": {"electrons_per_atom": 10.0, "centre_eV": -7.24, "lower_mark_eV": -7.4, "upper_mark_eV": -7.1}}, "states_at_the_fermi_level_per_eV_per_atom": 0.73, "mean_states_per_eV_per_atom_in_ranges_from_the_fermi_level": {"−1.5 to 0 eV": 0.81, "−0.3 to 0 eV": 0.89, "0 to 0.3 eV": 0.96, "0 to 1.5 eV": 1.28}, "shares_at_the_fermi_level_percent": {"Ba 5d": 69, "the rest": 31}, "states_at_the_fermi_level_per_eV_per_atom_of_its_element": {"Ba 5d": 0.75, "Zn 3d": 0.004}}, "structure": {"cell": {"a": 11.351, "b": 11.868, "c": 12.147}, "sites": [["Ba", "8l", 0, 0.1777, 0.265], ["Ba", "8m", 0.3187, 0, 0.1687], ["Ba", "8n", 0.2276, 0.3277, 0], ["Mg", "2a", 0, 0, 0], ["Zn", "2c", 0.5, 0.5, 0], ["Zn", "4h", 0, 0.3389, 0.5], ["Zn", "4j", 0.5, 0, 0.3963]], "relaxed_in": "r²SCAN", "starting_structure": "a calculated one from the Alexandria database"}, "ground_state": {"method": "r²SCAN", "program": "our DFT code", "energy_above_hull_meV_per_atom": 31, "magnetic_order": "ferromagnetic"}, "notes_on_the_results": {"notes": ["Within 1.5 eV of the Fermi level the density of states, per eV and atom and averaged over about 0.1 eV, is highest (1.62) at +1.45 eV. Within 1.5 eV of the Fermi level it is lowest (0.50) at −1.20 eV."]}, "run_times": {"this_property": ["Our DFT code, r²SCAN single point with density of states, 2 runs (18 atoms, 5×5×5 k-mesh, 8×8×8 k-mesh for the density of states, spin-polarised): 6.3 to 8.1 min each on 16 vCPUs (Intel Xeon).", "Of these, the runs added for the analysis of the shells (methods run: r²SCAN) used 1.7 vCPU-hours.", "Of these, the runs added for the analysis of the Fermi level (methods run: r²SCAN) used 2.2 vCPU-hours.", "A calculation may also rest on runs that weren't added for it."]}}